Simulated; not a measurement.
{"formula": "Mg6Ag5Ga", "space_group": "Cmmm", "property": "relaxed structure and formation energy", "method": {"name": "r²SCAN", "program": "dft", "known_error": "On alloys and other crystals with few anions or none in our tests, it missed measured formation enthalpies by 0.05 eV per atom and volumes by 1.5% on average. Its competing phases and elements may have used any of our builds. Put on one zero, their energies agreed within 0.13 meV per atom in nine of ten, but about one magnetic run in fifty ended in another state."}, "notes": ["A learned potential took the relaxation's first steps, and DFT finished it. No distortion of lower symmetry was looked for, except any that an order of spins or orbitals brings, so the crystal may be unstable against one.", "The hull is built from a list of measured and predicted phases of these elements, in the same method. Most of those were relaxed by a learned potential and then loosely by DFT, which in a few left the potential's cell as it was.", "In our tests the cohesive energies of 22 transition metals missed by 0.4 eV per atom on average, and a compound carries its elements' errors in proportion.", "The states at the Fermi level are averaged over about 0.1 eV.", "A label such as Mg1 counts that element's sites, in the structure's order.", "The formation energy is relative to hcp Mg, fcc Ag and α-Ga.", "Our list of phases has no other structure of this formula, so none was compared."], "structure": {"cell": {"a": 4.667, "b": 14.031, "c": 6.629}, "sites": [["Mg", "4k", 0, 0, 0.2502], ["Mg", "8n", 0, 0.3327, 0.2485], ["Ag", "2b", 0.5, 0, 0], ["Ag", "4i", 0, 0.1648, 0], ["Ag", "4j", 0, 0.1686, 0.5], ["Ga", "2c", 0.5, 0, 0.5]], "relaxed_in": "r²SCAN", "before_relaxation": {"source": "a calculated one from the Alexandria database", "space_group": "Cmmm", "cell": {"a": 4.736, "b": 14.241, "c": 6.603}, "sites": [["Mg", "4k", 0, 0, 0.2508], ["Mg", "8n", 0, 0.3324, 0.2492], ["Ag", "2b", 0.5, 0, 0], ["Ag", "4i", 0, 0.1645, 0], ["Ag", "4j", 0, 0.1683, 0.5], ["Ga", "2c", 0.5, 0, 0.5]]}}, "values": {"formation_energy_eV_per_atom": -0.198, "energy_above_hull_meV_per_atom": 7, "cohesive_energy_eV_per_atom": 2.49, "band_gap_eV": 0.0, "states_at_fermi_level_per_eV_per_atom": 0.27, "unenhanced_sommerfeld_coefficient_mJ_per_K2_per_mol_of_atoms": 0.62, "density_g_per_cm3": 5.78, "volume_Å3_per_atom": 18.09, "magnetic_order": "none", "dimensions_of_bonding": 3, "is_polar": false, "nearest_neighbours_Å": {"Mg–Ag": 2.84, "Mg–Ga": 2.86}, "neighbours": {"Mg1": "6 Ag (2 at 2.85, 2 at 2.86 and 2 at 2.89 Å), 2 Ga at 2.86 Å and 6 Mg (5 at 3.31 and 1 at 3.32 Å)", "Mg2": "7 Ag (1 at 2.84, 2 at 2.86 and 4 at 2.87 Å), 1 Ga at 2.88 Å and 6 Mg at 3.29 to 3.33 Å", "Ag1": "8 Mg (4 at 2.86 and 4 at 2.87 Å), 4 Ag at 3.29 Å and 2 Ga at 3.31 Å", "Ag2": "8 Mg (2 at 2.85, 4 at 2.86 and 2 at 2.87 Å) and 6 Ag (2 at 3.29, 2 at 3.31 and 2 at 3.34 Å)", "Ag3": "8 Mg (2 at 2.84, 4 at 2.87 and 2 at 2.89 Å), 4 Ag (2 at 3.27 and 2 at 3.31 Å) and 2 Ga at 3.32 Å", "Ga": "8 Mg (4 at 2.86 and 4 at 2.88 Å) and 6 Ag (2 at 3.31 and 4 at 3.32 Å)"}, "lowest_mixture_of_other_formulas": [{"formula": "MgAg", "space_group": "Pm-3m", "share_of_atoms": 0.833, "formation_energy_eV_per_atom": -0.211, "structure_is_from": "the Materials Project"}, {"formula": "MgGa", "space_group": "Cmcm", "share_of_atoms": 0.167, "formation_energy_eV_per_atom": -0.173, "structure_is_by_analogy": true}], "energy_above_that_mixture_meV_per_atom": 7}, "notes_on_the_results": {"notes": ["The relaxed crystal is itself among the listed phases, one from Alexandria.", "No lower state came from starting with parallel spins."]}, "run_times": {"relaxation_and_ground_state": ["The learned potential PET-MAD, first guess at the structure, which DFT may not use (12 atoms): 11 s on 4 vCPUs (AMD EPYC).", "r²SCAN single point, 4 runs (12 atoms): from 9 s (144 k-points, light settings) to 19 s (144 k-points, spin-polarised, light settings) on 4 vCPUs (AMD EPYC), summing to 60 s.", "r²SCAN single point (12 atoms, 432 k-points): 7 s on 16 vCPUs (AMD EPYC).", "r²SCAN relaxation, 2 runs (12 atoms): 11 s (200 k-points, 6 steps) and 18 s (432 k-points, 5 steps) on 16 vCPUs (AMD EPYC).", "r²SCAN single point with band energies (12 atoms, 192 k-points, bands at 188 k-points): 14 s on 16 vCPUs (AMD EPYC).", "Together these used 18 vCPU-minutes."]}}